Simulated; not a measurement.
{"formula": "ErW(CN)8·4H2O", "space_group": "P4/nmm", "property": "magnetic ground state among collinear orders", "method": {"name": "r²SCAN+rVV10", "program": "our DFT code", "known_error": "On insulators without a U in our tests, it told rightly whether a magnet has a net moment or is an antiferromagnet in 124 of 135, missed measured ordered moments by 0.4 μB on average, and gave an order to 9 of 22 that really have none. Its competing phases and elements may have used one too. Put on one zero, their energies agreed within 0.13 meV per atom in nine of ten, but about one magnetic run in fifty ended in another state."}, "notes": ["The moments are spins alone, and a site's is that within a sphere whose radius is about 0.4 of its atom's shortest bond.", "A label such as N1 counts that element's sites, in the structure's order.", "Er is calculated as trivalent, with its 4f electrons held in the core, so their moment and levels are left out. Its PAW file is pslibrary's, regenerated with an added f projector that was set by agreement with VASP.", "It has no run with spin–orbit coupling, since our DFT code can't add it with our PAW files that hold 4f electrons in the core, and we run VASP with it for magnetic cells of at most 48 atoms, where this one has 120.", "Without a U, the gap in r²SCAN+rVV10 of a compound with moments on an open d shell can be several times too narrow."], "caution": "Some of these results are doubtful; see the notes after them.", "structure": {"origin_choice": 2, "cell": {"a": 10.393, "c": 7.669}, "sites": [["Er", "2c", 0.25, 0.25, 0.2923], ["W", "2a", 0.75, 0.25, 0], ["C", "8i", 0.25, 0.5529, 0.0807], ["C", "8i", 0.25, 0.6293, 0.772], ["O", "8j", 0.1146, 0.1146, 0.4503], ["N", "8i", 0.25, 0.0522, 0.1301], ["N", "8i", 0.25, 0.5658, 0.6481], ["H", "16k", 0.0433, 0.1501, 0.5181]], "relaxed_in": "r²SCAN+rVV10", "starting_structure": "a measured one from the Crystallography Open Database"}, "values": {"magnetic_order_without_4f_moments": "antiferromagnetic", "kind_of_order_is_decided_in_this_method": true, "net_moment_without_4f_moments_μB_per_formula_unit": 0.0, "site_moments_without_4f_moments_μB": {"W": [0.38, -0.38], "N1": [0.03, -0.03]}, "list_of_orders": [{"order": "the ground state's order (spins opposed in all of the W–W pairs at 7.35 Å and all at 7.67 Å)", "energy_meV_per_magnetic_atom": -9.8}, {"order": "spins opposed in all of the W–W pairs at 7.35 Å and none at 7.67 Å", "energy_meV_per_magnetic_atom": -9.6}, {"order": "spins opposed in half of the W–W pairs at 7.35 Å and all at 7.67 Å", "energy_meV_per_magnetic_atom": -5.3}, {"order": "spins opposed in half of the W–W pairs at 7.35 Å and none at 7.67 Å", "energy_meV_per_magnetic_atom": -4.9}, {"order": "parallel spins", "energy_meV_per_magnetic_atom": 0}]}, "ground_state": {"method": "r²SCAN+rVV10", "program": "our DFT code", "energy_above_hull_meV_per_atom": 390}, "notes_on_the_results": {"notes": ["By their coarse meshes of k-points, the list's energies can be several meV off.", "Spins are opposed in all of the W–W pairs at 7.35 Å and in all at 7.67 Å. With its spins parallel, the net moment is 1.00 μB per formula unit, which counts the spin outside the spheres too.", "This is the lowest state found from seven collinear starts. The list's distances and energies, per W, are from rougher runs with fewer k-points, on the structure relaxed from parallel spins. With the two compared states relaxed and with the full k-points, this state lies 9.9 meV per W below parallel spins. The list leaves out further states, from −0.5 up.", "The ground state leaves out spin–orbit coupling, which is strong on W, and can change or remove the moments, and with them the order and any gap."]}}